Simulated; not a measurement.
{"formula": "MgTiO3", "space_group": "R-3", "property": "how the gap and the moments change with volume and pressure", "method": {"name": "a calculation under pressure, starting from the crystal as relaxed in vdW-DF3-opt2", "program": "VASP 6.6.1", "run_in": "vdW-DF3-opt2", "as_run": ["VASP calculated the response to pressure, in vdW-DF3-opt2."], "in_general": "The crystal is held at 2% less and more volume, or 1% if its gap is narrow, with its shape and atoms relaxed, in the ground state's own method and magnetic order. The gap is that method's own, and not a hybrid's. No slope counts where the two sides differ widely, as when another band edge or spin state takes over. Our DFT code or VASP gives each cell's forces, stress, moments and levels. Our DFT code relaxes the atoms, and our own scripts do so for VASP, whose stress they correct for its cutoff. They also choose the cells and take differences."}, "values": {"gap's_slope_with_the_logarithm_of_the_volume_in_eV": -1.69, "gap's_slope_with_pressure_in_meV_per_GPa": 10.0, "least_direct_gap's_slope_with_the_logarithm_of_the_volume_in_eV": -1.79, "growth_of_the_moments_for_1%_more_volume_in_%": null, "bulk_modulus_under_hydrostatic_pressure_in_GPa": 168}, "structure": {"cell": {"a": 5.064, "c": 13.903}, "sites": [["Mg", "6c", 0, 0, 0.145], ["Ti", "6c", 0, 0, 0.356], ["O", "18f", 0.0176, 0.3717, 0.9199]], "relaxed_in": "vdW-DF3-opt2", "starting_structure": "a measured one from the Crystallography Open Database"}, "notes_on_the_results": {"notes": ["VASP calculated the response to pressure, in vdW-DF3-opt2.", "Under pressure: with 2% less and more volume (steps of 0.02 in ln V), and the shape and atoms relaxed, the pressure changes by +3.51 and −3.23 GPa, which is a bulk modulus of 168 GPa. Each 1% of volume changes a by 0.28% and c by 0.45%.", "The vdW-DF3-opt2 gap changes by +35 meV when squeezed and by −33 meV when stretched, so dE/d ln V is −1.69 eV and dE/dP is 10.0 meV per GPa.", "The least direct gap changes by +37 meV when squeezed and by −35 meV when stretched, so its dE/d ln V is −1.79 eV and its dE/dP is 10.6 meV per GPa."]}, "run_times": {"this_calculation": ["The learned potential PET-OMat, finite-difference Hessian to precondition DFT's relaxation, 5 runs (10 atoms): 7 to 8 s each on 4 vCPUs (AMD EPYC), summing to 39 s.", "VASP, vdW-DF3-opt2 relaxation in a fixed cell, 5 runs (10 atoms, 432 k-points): from 1.9 min (2 steps) to 3.1 min (3 steps) on 16 vCPUs (AMD EPYC), summing to 11 min.", "VASP, vdW-DF3-opt2 single point with band energies, 3 runs (10 atoms, 98 k-points): from 48 s (bands at 41 k-points) to 74 s (bands at 45 k-points) on 16 vCPUs (AMD EPYC), summing to 3.2 min.", "Together these used 3.9 vCPU-hours."]}}